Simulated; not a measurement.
{"film": "amorphous Ga–Zn oxide (Ga:Zn = 1:1)", "defect": "one added H", "method": "Plane-wave PAW DFT in VASP 6.6.1, with the potentials In_d, Ga_d_GW, Zn, O and H, at 450 eV, in a periodic amorphous cell of about 72 metal atoms, made self-consistent at the one k-point (¼, ¼, ¼). Each run begins with a rough one in PBEsol, which in a charged cell gives a BRMIX warning, as it starts from neutral atoms. Every run is a single point at a structure that r²SCAN relaxed in our DFT code, in a cell that a learned potential had quenched. A defect's structure is a minimum from a search about one site. It needn't be the lowest there, nor its charge the stable one. The cell has one defect for about 100 O, and a uniform background cancels any charge. Its O are matched to the perfect film's by the least movement, which also names any vacant site, and a distance from the defect is from the nearest of that site and its H. r²SCAN and LAK are meta-GGAs, and HSE06 is a screened hybrid. A quadrupole coupling, as NMR sees it, is C_Q = eQV_zz/h, where V_zz is the largest principal value in size of the electric field gradient at the nucleus, with the atoms at rest and no spin. η is that tensor's asymmetry, from 0 to 1, and near 1 the sign of C_Q means little. Q is 2.85783 for ²H, −25.58 for ¹⁷O, 772 for ¹¹⁵In, 107 for ⁷¹Ga and 122 for ⁶⁷Zn, in mb (Pyykkö, Mol. Phys. 116, 1328, 2018), the last good to 8%. The cores are frozen, so their polarisation is left out. The atoms described are any H, any hydroxyl's O, the nearest metal to any H on metal and, where electrons are trapped, the nearby metal or pair of metals whose spheres gain most s electrons in r²SCAN. Beside an H, those must also match the metals that hold the electrons in our DFT code. If that leaves no O or no metal, the most changed one is added, which is that within 4 Å whose 1s level the defect moves most, up or down. In, Ga and Zn count as bonded to O within 2.65, 2.35 and 2.5 Å, and to H within 2.45, 2.2 and 2.25, and H to O within 1.3.", "film's_making": "The film is modelled by 8 cubic, periodic and stoichiometric cells of 162 atoms, with no surface and no hydrogen of their own. A learned potential cooled each from a melt, at 10 K/ps from 1,900 to 700 K, at no pressure. r²SCAN relaxed the cells to zero pressure, though a cube keeps a shear stress of about 1 GPa, and aged them: it put a vacancy (neutral, and +2) or a proton at each O, or a hydride beside each metal atom, relaxed, undid that and relaxed again, and kept any form that was over 0.04 eV lower with no O–O or metal–metal bond. A wider search can still find lower ones. A sputtered or ALD film isn't made so, and its structure may differ.", "known_errors": "Against PySCF's r²SCAN with all electrons in 11 small molecules, the gradients at In, Ga and Zn were on average 10 to 12% too small with the usual potentials, and 2 to 4% with semicore ones, which free the next s and p shells. With either they were about 4% too small at O, and 3% too large at H. In four cells of amorphous InGaZnO₄, semicore potentials raised In's by 10%, Ga's by 9% and Zn's by 4%. No value here is corrected for that. In five defects' cells with the usual potentials, a cutoff of 600 eV or four k-points moved an element's in r²SCAN by under 1% on average. No larger cell was tried, and no second code has repeated a film.", "lab_check": "Against seven measured couplings of Zn, Ga and O in crystalline oxides and hydroxides, r²SCAN's median miss was 20%, which misses our bar of 15%, LAK's 20% and HSE06's 18%. r²SCAN's were 20 to 26% too small at three Ga, 43% at the one Zn, and up to 17% too large at three O. With semicore potentials, which we tried afterwards, its median miss was 18%. We found none at In or H, or in a film.", "series": "Quadrupole couplings: added H atoms in amorphous Ga–Zn oxide (Ga:Zn = 1:1)", "cell": {"name": "cell 5, site 101", "atoms_with_no_defect": "Ga36 Zn36 O90", "side_Å": 12.7, "film's_density_g/cm³": 5.17}, "charge": "−1", "hydrogen_is": "a hydroxyl", "atoms_within_4_Å_of_the_defect_or_described_below,_by_their_numbers_in_this_cell,_xyz_in_Å": "H 162: 0.00 0.00 0.00; O 132: 0.85 0.42 -0.36; O 130: -1.04 -0.77 0.86; Zn 70: 1.33 1.51 1.26; Zn 60: 2.32 -0.94 0.17; Ga 23: 0.68 1.43 -2.11; Zn 41: -0.35 -2.64 0.55; O 81: -0.81 2.38 -1.28; O 90: -0.64 0.18 -2.81; Ga 10: -2.83 -0.42 0.54; Zn 44: -0.82 -0.63 2.80; Ga 14: -0.45 -1.60 -2.55; O 121: 2.42 0.14 1.86; O 159: 1.52 -2.68 0.08; O 160: -1.28 -2.59 -1.27; O 126: -2.98 0.01 -1.29; Ga 21: -2.29 1.54 -2.03; O 101: 0.64 3.22 1.11; O 102: 1.40 -1.91 -2.67; O 151: 0.62 -1.97 2.92; Ga 35: -0.73 3.78 -0.10; O 116: -3.62 1.10 1.28; Ga 6: 3.08 1.39 -2.70", "about_this_form": ["Its H is bonded as at charge +1, and metals nearby trap the two further electrons. Except in Ga-rich films with no In, such forms nearly always lie over their site's form at +1 in HSE06, even with the Fermi level at the conduction edge."], "nuclei": [{"nucleus": "²H of atom 162", "is": "a hydroxyl's H", "neighbours_(and_how_many_O_each_metal_has)": "nearest O at 1.015 and 1.55 Å; its O has Zn at 2.01 Å (3 O), Ga at 2.03 Å (4 O), Zn at 2.07 Å (4 O)", "C_Q_MHz": {"r²SCAN": 0.161, "LAK": 0.157, "HSE06": 0.161}, "η": {"r²SCAN": 0.03, "LAK": 0.03, "HSE06": 0.03}}, {"nucleus": "¹⁷O of atom 132", "is": "a hydroxyl's O", "neighbours_(and_how_many_O_each_metal_has)": "Zn at 2.01 Å (3 O), Ga at 2.03 Å (4 O), Zn at 2.07 Å (4 O); H at 1.015 Å", "from_the_defect_Å": 1.01, "in_the_perfect_film": "Ga at 1.79 Å (4 O), Ga at 1.89 Å (4 O), Zn at 2.11 Å (4 O)", "moved_from_there_Å": 1.71, "in_the_perfect_film_in_r²SCAN": {"C_Q_MHz": 5.69, "η": 0.19}, "C_Q_MHz": {"r²SCAN": -3.71, "LAK": -3.99, "HSE06": -3.73}, "η": {"r²SCAN": 0.34, "LAK": 0.28, "HSE06": 0.35}}, {"nucleus": "⁷¹Ga of atom 6", "is": "a metal with a share of the trapped electrons", "neighbours": "O at 1.84, 1.89 and 1.94 Å; nearest metal Ga at 2.47 Å", "from_the_defect_Å": 4.33, "in_the_perfect_film": "O at 1.81, 1.84, 1.89 and 1.92 Å; nearest metal Zn at 2.94 Å", "moved_from_there_Å": 0.34, "s_electrons_gained_in_r²SCAN": 0.1, "in_the_perfect_film_in_r²SCAN": {"C_Q_MHz": -23.4, "η": 0.57}, "C_Q_MHz": {"r²SCAN": 24.5, "LAK": 25.4, "HSE06": 25.5}, "η": {"r²SCAN": 0.58, "LAK": 0.64, "HSE06": 0.61}}, {"nucleus": "⁷¹Ga of atom 23", "is": "a metal with a share of the trapped electrons", "neighbours": "O at 1.94, 1.95, 2.03 and 2.05 Å; nearest metal Ga at 2.47 Å", "from_the_defect_Å": 2.64, "in_the_perfect_film": "O at 1.79, 1.82, 1.85 and 1.87 Å; nearest metal Ga at 2.89 Å", "moved_from_there_Å": 0.35, "s_electrons_gained_in_r²SCAN": 0.06, "in_the_perfect_film_in_r²SCAN": {"C_Q_MHz": -19.7, "η": 0.28}, "C_Q_MHz": {"r²SCAN": -27.2, "LAK": -28.8, "HSE06": -28.4}, "η": {"r²SCAN": 0.64, "LAK": 0.6, "HSE06": 0.62}}], "other_atoms_within_4_Å": {"columns": "the atom (and its neighbours), its distance from the defect in Å, C_Q in MHz in the perfect film in r²SCAN, the same here in r²SCAN, LAK and HSE06, and η here in r²SCAN", "rows": ["O 130 (GaZn2) 1.56 -4.35 -2.87 -2.71 -3.03 0.71", "Zn 70 (3 O) 2.37 49.3 47.4 47.8 48.6 0.83", "Zn 60 (4 O) 2.51 22.1 24.3 24.8 25.0 0.29", "Zn 41 (4 O) 2.72 -22.7 18.3 18.7 18.9 0.32", "O 81 (Ga3) 2.82 5.40 5.84 5.47 6.07 0.49", "O 90 (Ga3Zn, was Ga2Zn) 2.88 4.76 -3.05 -2.93 -3.19 0.97", "Ga 10 (4 O, was 5 O) 2.91 12.6 14.3 14.3 14.8 0.94", "Zn 44 (4 O) 2.98 20.2 29.1 29.4 29.4 0.55", "Ga 14 (4 O) 3.04 15.8 16.5 16.6 17.1 0.89", "O 121 (GaZn2) 3.05 -4.94 -4.62 -4.40 -4.74 0.78", "O 159 (GaZn2) 3.08 4.46 4.01 3.74 4.12 0.66", "O 160 (Ga2Zn) 3.16 5.80 -5.56 -5.32 -5.72 0.91", "O 126 (Ga2Zn) 3.25 5.53 5.55 5.23 5.70 0.23", "Ga 21 (5 O, was 4 O) 3.43 -9.3 -8.5 8.7 -8.8 0.98", "O 101 (Ga2Zn) 3.46 5.97 5.89 5.49 6.09 0.38", "O 102 (Ga3) 3.57 5.69 5.61 5.30 5.77 0.53", "O 151 (Ga2Zn, was Ga2Zn2) 3.58 2.70 4.00 3.81 4.11 0.70", "Ga 35 (4 O) 3.85 12.5 14.0 14.0 14.2 0.53", "O 116 (Ga2Zn) 4.00 4.89 4.85 4.48 5.07 0.39"]}, "run_times": ["r²SCAN ground state, with core levels and field gradients, in VASP, 2 runs (162 to 163 atoms): 491 to 818 s each on 16 vCPUs (AMD EPYC).", "LAK ground state, with core levels and field gradients, in VASP (163 atoms): 482 s on 16 vCPUs (Intel Xeon).", "HSE06 ground state, with core levels and field gradients, in VASP (163 atoms): 2,358 s on 16 vCPUs (Intel Xeon)."]}